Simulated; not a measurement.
{"formula": "SrBi2Cu2O4Se2", "space_group": "I4/mmm", "property": "plasma frequency and Fermi velocity", "method": {"name": "r²SCAN+rVV10", "program": "The DFT code and BoltzTraP2 26.3.1", "known_error": "In our tests on 28 metals, its plasma frequencies missed the measured ones by 13% in the median and were mostly too high, most of all in the magnets Fe and FeSn, at 1.7 and 2.6 times the measured."}, "notes": ["BoltzTraP2 interpolated the bands from 273 irreducible k-points. The sums over the Fermi surface are at 300 K, without spin–orbit coupling. The plasma frequency is Drude's, unscreened. All electrons are taken to have one mean free path λ, which isn't calculated. Correlations that make electrons heavier are left out.", "The remaining notes are on the crystal's structure and ground state.", "r²SCAN binds monovalent Cu in oxides too weakly against divalent Cu and the metal, by about 0.1 eV for each Cu atom in our test against measurement. So it makes Cu₂O unstable against CuO and Cu, though the real one is stable."], "values": {"plasma_frequency_eV": 2.49, "rms_fermi_velocity_1e5_m_per_s": 2.8, "resistivity_times_mean_free_path_1e-16_ohm_m2": 25.3, "lowest_plasma_frequency_eV": 0.58, "highest_plasma_frequency_eV": 3.02, "resistivity_times_mean_free_path_along_best_axis_1e-16_ohm_m2": 17.4, "resistivity_times_mean_free_path_along_worst_axis_1e-16_ohm_m2": 254}, "structure": {"cell": {"a": 3.875, "c": 26.252}, "sites": [["Sr", "2a", 0, 0, 0], ["Bi", "4e", 0, 0, 0.3994], ["Cu", "4d", 0, 0.5, 0.25], ["O", "8g", 0, 0.5, 0.0626], ["Se", "4e", 0, 0, 0.1939]], "relaxed_in": "r²SCAN+rVV10", "starting_structure": "a calculated one from the Alexandria database"}, "ground_state": {"method": "r²SCAN+rVV10", "program": "dft", "energy_above_hull_meV_per_atom": 78, "magnetic_order": "none"}, "notes_on_the_results": {"notes": ["The plasma frequency is 3.02 eV in the ab plane and 0.58 along c, with a root mean square of 2.49. On their own k-mesh, these sums have 0.54 states per eV and atom at the Fermi level.", "The resistivity times λ is 17.4 × 10⁻¹⁶ Ω m² in the ab plane and 254 along c, with a harmonic mean of 25.3."]}, "run_times": {"this_property": ["r²SCAN+rVV10 single point with band energies, 5 runs (11 atoms, 256 k-points): from 9 s (bands at 51 k-points) to 43 s (bands at 320 k-points) on 16 vCPUs (Intel Xeon), summing to 2.0 min.", "BoltzTraP2, band interpolation and Boltzmann transport, 3 runs (11 atoms): from 3 s (5 bands, 51 irreducible k-points) to 3 s (5 bands, 273 irreducible k-points) on 4 vCPUs (AMD EPYC), summing to 9 s.", "Together these used 33 vCPU-minutes."]}}